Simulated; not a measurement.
{"formula": "Sr3Gd4O9", "space_group": "R3", "property": "Raman spectrum", "method": {"name": "harmonic modes at Γ, from force constants by displacements in r²SCAN, and Born charges and Raman tensors by perturbation theory in PBEsol, with Placzek's formula for a powder's areas at 532 nm and 300 K, off resonance", "program": "The DFT code, with our own scripts for the modes, their symmetries and their areas", "known_error": "In our tests on 11 magnets with a gap, ten of them with a U, half of 62 measured Raman lines were met within 1.2%, and nine in ten within 3.8%."}, "notes": ["Strongest means of largest area. Widths aren't calculated, and a narrow line may stand taller.", "At third order the DFT code takes a magnet only in a GGA without a U, whose gap is usually far too narrow, and the response may then be several times too large. So the lines' areas, the permittivity and any longitudinal frequency are unsettled, and nothing that rests on them counts as a value.", "Only a few kinds of bond are examined in naming a mode's motion, so it may also stretch others.", "Polar modes are given at their transverse frequencies, with only the Raman area that is scattered within about 15 cm⁻¹ of those. Their longitudinal and oblique waves scatter at other frequencies, and are left out of the lines, the total and the shares.", "Scattering by magnons is left out.", "The remaining notes are on the crystal's structure and ground state.", "The gap in r²SCAN is typically 20 to 30% too narrow, by our tests.", "r²SCAN can choose the wrong magnetic order, or give one to a crystal that really has none."], "caution": "Some of these results are doubtful; see the notes after them.", "structure": {"cell": {"a": 6.008, "c": 25.688}, "sites": [["Sr", "3a", 0, 0, 0], ["Sr", "3a", 0, 0, 0.1771], ["Sr", "3a", 0, 0, 0.5693], ["Gd", "3a", 0, 0, 0.3076], ["Gd", "3a", 0, 0, 0.4333], ["Gd", "3a", 0, 0, 0.7433], ["Gd", "3a", 0, 0, 0.8717], ["O", "9b", 0.0201, 0.6239, 0.0361], ["O", "9b", 0.0665, 0.3369, 0.9226], ["O", "9b", 0.0713, 0.732, 0.4825]], "relaxed_in": "r²SCAN", "starting_structure": "a guess, made by putting other elements into a known structure and scaling its cell"}, "values": {"lines_allowed_by_symmetry": 30, "strongest_line_cm-1": null, "strongest_line_percent_of_area": null, "strongest_line_efficiency_1e-9_per_cm_per_sr": null, "total_efficiency_1e-9_per_cm_per_sr": null, "lines": [{"frequency_cm-1": 73, "symmetry": "A", "area_percent_of_strongest": null, "kinetic_energy_and_motion": "Sr 75%, Gd 20%"}, {"frequency_cm-1": 81, "symmetry": "E", "area_percent_of_strongest": null, "kinetic_energy_and_motion": "Gd 43%, Sr 30%, O 27%"}, {"frequency_cm-1": 88, "symmetry": "E", "area_percent_of_strongest": null, "kinetic_energy_and_motion": "Gd 48%, Sr 32%, O 20%"}, {"frequency_cm-1": 103, "symmetry": "A", "area_percent_of_strongest": null, "kinetic_energy_and_motion": "Sr 59%, Gd 39%"}, {"frequency_cm-1": 123, "symmetry": "E", "area_percent_of_strongest": null, "kinetic_energy_and_motion": "Gd 49%, O 28%, Sr 23%"}, {"frequency_cm-1": 129, "symmetry": "A", "area_percent_of_strongest": null, "kinetic_energy_and_motion": "Gd 67%, Sr 29%"}, {"frequency_cm-1": 134, "symmetry": "A", "area_percent_of_strongest": null, "kinetic_energy_and_motion": "Sr 75%, Gd 21%"}, {"frequency_cm-1": 143, "symmetry": "E", "area_percent_of_strongest": null, "kinetic_energy_and_motion": "Sr 56%, O 28%, Gd 16%"}, {"frequency_cm-1": 165, "symmetry": "E", "area_percent_of_strongest": null, "kinetic_energy_and_motion": "Sr 45%, Gd 38%, O 16%"}, {"frequency_cm-1": 175, "symmetry": "E", "area_percent_of_strongest": null, "kinetic_energy_and_motion": "Gd 49%, Sr 34%, O 17%"}, {"frequency_cm-1": 183, "symmetry": "A", "area_percent_of_strongest": null, "kinetic_energy_and_motion": "Gd 88%"}, {"frequency_cm-1": 193, "symmetry": "E", "area_percent_of_strongest": null, "kinetic_energy_and_motion": "O 39%, Gd 35%, Sr 26%"}, {"frequency_cm-1": 194, "symmetry": "A", "area_percent_of_strongest": null, "kinetic_energy_and_motion": "Gd 62%, Sr 24%"}, {"frequency_cm-1": 200, "symmetry": "E", "area_percent_of_strongest": null, "kinetic_energy_and_motion": "O 40%, Gd 38%, Sr 22%"}, {"frequency_cm-1": 215, "symmetry": "A", "area_percent_of_strongest": null, "kinetic_energy_and_motion": "O 71%, Gd 27%"}, {"frequency_cm-1": 233, "symmetry": "A", "area_percent_of_strongest": null, "kinetic_energy_and_motion": "O 96%"}, {"frequency_cm-1": 243, "symmetry": "E", "area_percent_of_strongest": null, "kinetic_energy_and_motion": "O 89%"}, {"frequency_cm-1": 277, "symmetry": "A", "area_percent_of_strongest": null, "kinetic_energy_and_motion": "O 98%"}, {"frequency_cm-1": 309, "symmetry": "E", "area_percent_of_strongest": null, "kinetic_energy_and_motion": "O 90%"}, {"frequency_cm-1": 310, "symmetry": "A", "area_percent_of_strongest": null, "kinetic_energy_and_motion": "O 97%"}, {"frequency_cm-1": 334, "symmetry": "E", "area_percent_of_strongest": null, "kinetic_energy_and_motion": "O 99%"}, {"frequency_cm-1": 352, "symmetry": "E", "area_percent_of_strongest": null, "kinetic_energy_and_motion": "O 98%"}, {"frequency_cm-1": 369, "symmetry": "A", "area_percent_of_strongest": null, "kinetic_energy_and_motion": "O 97%"}, {"frequency_cm-1": 397, "symmetry": "A", "area_percent_of_strongest": null, "kinetic_energy_and_motion": "O 95%; stretches Gd–O"}, {"frequency_cm-1": 400, "symmetry": "E", "area_percent_of_strongest": null, "kinetic_energy_and_motion": "O 97%; stretches Gd–O"}, {"frequency_cm-1": 447, "symmetry": "E", "area_percent_of_strongest": null, "kinetic_energy_and_motion": "O 98%; stretches Gd–O"}, {"frequency_cm-1": 462, "symmetry": "E", "area_percent_of_strongest": null, "kinetic_energy_and_motion": "O 99%; stretches Gd–O"}, {"frequency_cm-1": 503, "symmetry": "A", "area_percent_of_strongest": null, "kinetic_energy_and_motion": "O 99%; stretches Gd–O"}, {"frequency_cm-1": 585, "symmetry": "A", "area_percent_of_strongest": null, "kinetic_energy_and_motion": "O 97%; stretches Gd–O"}, {"frequency_cm-1": 640, "symmetry": "A", "area_percent_of_strongest": null, "kinetic_energy_and_motion": "O 98%; stretches Gd–O"}], "optical_modes_by_where_symmetry_allows_them": {"Raman and infrared": "15A + 15E"}, "mean_electronic_permittivity_in_PBEsol": null}, "ground_state": {"method": "r²SCAN", "program": "dft", "energy_above_hull_meV_per_atom": 75, "magnetic_order": "ferrimagnetic", "kind_of_order_is_decided_in_this_method": false}, "notes_on_the_results": {"notes": ["By the unsettled areas, the line of largest area, at 352 cm⁻¹ and of symmetry E, has an efficiency of 54.2 × 10⁻⁹ per cm and steradian, and 15% of the area of all the transverse lines. Together, they have 359 × 10⁻⁹ per cm and steradian.", "The line at 334 cm⁻¹ is 77% as strong as the strongest, so the calculation's error could make them change places.", "For the three strongest lines by the unsettled areas, the sites with at least 15% of the kinetic energy are: O2 (64%) and O1 (22%) in the E line at 352 cm⁻¹; O1 (52%) and O3 (45%) in the E line at 334 cm⁻¹; O2 (59%) and O3 (39%) in the E line at 462 cm⁻¹. An element's sites are numbered in the structure's order.", "With a least direct gap of only 2.84 eV in PBEsol, the Raman strengths are rough, and in our test a gap of 1.2 eV gave ZnO the wrong strongest line. They grow fast as a gap narrows, so any error in the gap shows in them, and a laser of 2.33 eV that is near the real gap, or above it, gives other strengths, by resonance.", "A separate calculation of its harmonic spectrum, by frozen waves, found no imaginary mode at its own wavevectors.", "The remaining notes are on the crystal's structure and ground state.", "The magnetic order is undecided, since the lowest states are too close to rank with confidence. Its opposed Gd moments are equal, as in an antiferromagnet, and it counts as ferrimagnetic only because no symmetry relates their sites."]}, "run_times": {"this_property": ["r²SCAN finite-difference Γ-point phonons with their ground state (16 atoms, 32 k-points, spin-polarised): 15 min on 16 vCPUs (AMD EPYC).", "PBEsol single point, 3 runs (16 atoms, 32 k-points, spin-polarised): 13 to 17 s each on 4 vCPUs (Intel Xeon), summing to 44 s.", "PBEsol single point (16 atoms, 196 k-points, spin-polarised): 18 s on 16 vCPUs (Intel Xeon).", "PBEsol DFPT Raman tensors and χ⁽²⁾ with their ground state (16 atoms, 4×4×4 k-mesh, 6×6×6 k-mesh for the field's response in a reduced basis, spin-polarised): 28 min on 16 vCPUs (AMD EPYC).", "PBEsol DFPT permittivity and Born charges with their ground state (16 atoms, 32 k-points, further k-points of its own for the field's response, spin-polarised): 69 s on 16 vCPUs (Intel Xeon).", "PBEsol single point with band energies, 2 runs (16 atoms, 196 k-points, spin-polarised): 17 s (bands at 25 k-points) and 28 s (bands at 50 k-points) on 16 vCPUs.", "Together these used 12 vCPU-hours."]}}